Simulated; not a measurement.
{"formula": "MnZr2N3", "space_group": "Immm", "property": "magnetic ground state among collinear orders", "method": {"name": "r²SCAN", "program": "dft", "known_error": "On metals of V to Ni other than oxides and halides in our tests, it told rightly whether a magnet has a net moment or is an antiferromagnet in 82 of 96, made strong magnets' net moments 14% too large on average, and gave moments to 13 of 22 that have no magnetic order. Its competing phases and elements may have used any of our builds. Put on one zero, their energies agreed within 0.13 meV per atom in nine of ten, but about one magnetic run in fifty ended in another state."}, "notes": ["The moments are spins alone, and a site's is that within a sphere whose radius is about 0.4 of its atom's shortest bond.", "Plain r²SCAN's moments in the antiferromagnetic metals that we tested were about right where the measured ones are large, but 1 to 2 μB too high where those are about 2 μB or less. Plain r²SCAN also gives moments, small or large, to many metals that have no magnetic order."], "caution": "Some of these results are doubtful; see the notes after them.", "values": {"magnetic_order": "antiferromagnetic", "kind_of_order_is_decided_in_this_method": true, "net_moment_μB_per_formula_unit": 0.0, "site_moments_μB": {"Mn": [2.07, -2.07]}, "list_of_orders": [{"order": "parallel spins", "energy_meV_per_magnetic_atom": 0}, {"order": "the ground state's order (spins opposed in none of the Mn–Mn pairs at 3.11 Å, all at 3.65 Å and half at 6.35 Å)", "energy_meV_per_magnetic_atom": 9.7}, {"order": "spins opposed in none of the Mn–Mn pairs at 3.11 Å, half at 3.65 Å and 1/4 at 6.35 Å", "energy_meV_per_magnetic_atom": 19.9}, {"order": "spins opposed in none of the Mn–Mn pairs at 3.11 Å, half at 3.65 Å and 3/4 at 6.35 Å", "energy_meV_per_magnetic_atom": 33}]}, "structure": {"cell": {"a": 3.118, "b": 3.587, "c": 11.881}, "sites": [["Mn", "2a", 0, 0, 0], ["Zr", "4i", 0, 0, 0.3518], ["N", "2d", 0.5, 0, 0.5], ["N", "4i", 0, 0, 0.169]], "relaxed_in": "r²SCAN", "starting_structure": "a calculated one, made by putting other elements into a structure from the Materials Project or the Crystallography Open Database and relaxing it with the learned potential PET-OMat"}, "ground_state": {"method": "r²SCAN", "program": "dft", "energy_above_hull_meV_per_atom": 70}, "notes_on_the_results": {"notes": ["By their coarse meshes of k-points, the list's energies can be several meV off.", "Spins are parallel out to 3.12 Å, and opposed in all of the Mn–Mn pairs at 3.59 Å and in all at 4.75 Å. The spins form alternating (011) layers, 3.4 Å apart. The pairs that N bridges at over 140° are Mn–N–Mn at 3.59 Å (180°), all opposed.", "This is the lowest state found from 14 collinear starts. The list's distances and energies, per Mn, are from rougher runs with fewer k-points, on the structure relaxed from parallel spins. With the two compared states relaxed and with the full k-points, this state lies 24 meV per Mn below parallel spins. The list leaves out further states, from +34 up.", "This order ends lower than in the list, after a relaxation that strains the crystal by up to 1.7%."]}}